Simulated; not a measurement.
{"formula": "Mn3Al10", "space_group": "P6_3/mmc", "property": "vacancy", "of": {"defect": "Mn vacancy", "charge": 0}, "method": {"name": "r²SCAN supercell, relaxed in a fixed cell", "program": "dft", "known_error": "In 25 pure metals the vacancy's energy was 0.3 eV from the measured one on average and up to 1.1 eV off; no alloy or metallic compound was checked, and of magnetic compounds only two oxides, whose O vacancies were 0.3 and 0.9 eV too high."}, "notes": ["It is in an antiferromagnetic supercell of 78 atoms that repeats every 10.9 Å.", "In the compound the chemical potential of Mn is at most its element's, and wherever it is lower, the vacancy costs less by as much.", "The remaining notes are on the crystal's structure and ground state.", "r²SCAN can give a metal moments that are too large, or that the real one lacks, and can choose the wrong order."], "structure": {"cell": {"a": 7.517, "c": 7.864}, "sites": [["Mn", "6h", 0.1173, 0.2346, 0.25], ["Al", "2a", 0, 0, 0], ["Al", "6h", 0.4574, 0.9148, 0.25], ["Al", "12k", 0.2041, 0.4082, 0.5632]], "relaxed_in": "r²SCAN", "starting_structure": "a calculated one from the Materials Project"}, "values": {"formation_energy_with_its_atom_put_in_its_element_eV": 1.43, "the_same_with_no_atom_moved_eV": 1.7, "element_as": "antiferromagnetic δ-Mn (space group Im-3m, lower in r²SCAN than its usual form)", "change_of_net_moment_muB": 2.8}, "ground_state": {"method": "r²SCAN", "program": "dft", "energy_above_hull_meV_per_atom": 0, "magnetic_order": "antiferromagnetic"}, "notes_on_the_results": {"notes": ["Relaxing moves the nearest atoms: 10 Al by between 0.13 Å inwards and 0.07 Å outwards; 2 Mn by 0.03 Å outwards on average.", "A learned potential (PET-OMat) gave DFT its first guess, and found no other low minimum by pushing the atoms around this vacancy."]}, "run_times": {"this_property": ["The learned potential PET-OMat, relaxations of a supercell with a vacancy (77 atoms, 1 defect position): 35 s on 16 vCPUs (AMD EPYC).", "r²SCAN relaxation in a fixed cell, 2 runs (3×3×3 k-mesh, spin-polarised): 2.1 min (77 atoms, 4 steps) and 2.6 min (78 atoms, 5 steps) on 16 vCPUs (AMD EPYC).", "r²SCAN single point (26 atoms, 525 k-points, spin-polarised): 10 s on one H100 GPU.", "r²SCAN single point (26 atoms, 81 k-points, spin-polarised): 37 s on 4 vCPUs (Intel Xeon 6975P-C).", "r²SCAN single point, 2 runs (77 atoms, spin-polarised): 68 s (3×3×3 k-mesh) and 6.8 min (175 k-points) on 16 vCPUs (AMD EPYC).", "Together these used 3.6 vCPU-hours and 10 s of an H100.", "Its runs, timed or not, include those on the perfect crystal, but not any shared ones behind its element's energy."]}}